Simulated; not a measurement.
{"series": "the reactions of one O vacancy (at O179, a vacancy of O) in a stack of amorphous Al₂O₃ on SnO(001), by the reagent", "what_changes": "the reagent", "about": "These values are gathered from the members' own records, and the series may have further members that aren't given here. A pair of members is compared in the methods that have both. The methods disagree on it if two put it in opposite orders, each by more than any stated margin, and it's otherwise too close to tell if one is within that margin. Signs are counted likewise. A percentage is null where the mean size is within the margin. Agreement between methods doesn't show that they're right.", "quantities": [{"quantity": "the barrier from the start, in eV", "methods_and_checks": [{"for": ["H that leaves"], "about": "Plane-wave PAW DFT, with waves that fade out about a cutoff of 510 eV and end at 561, the one k-point (¼, ¼, ¼) and 0.01 eV of Gaussian smearing. A learned potential proposed each route, and r²SCAN and HSE06 each relaxed its ends and its elastic band, unless a member's note says otherwise. The other hybrids are single points on HSE06's path, and the other functionals on r²SCAN's. Each member has its own lowest route, so the partner atoms can differ, as well as what the series changes. A route has a start and an end. Each is this route's own local minimum, with the reactants or the products side by side, and their lowest form can lie well under it. In this stack r²SCAN has rVV10 and HSE06 has D3(BJ), and the others have no dispersion. Against 10 measured activation energies of H₂'s reaction with dangling bonds and of the H's loss, with zero-point terms, HSE06 was 0.35 eV off on average (16% of their size). That missed our marks, but beat predicting no change between like cases. The others' mean misses were: HISS 0.36 eV (17%), r²SCAN 0.39 eV (18%). At the Si and Ge of a channel, its barriers counted from H₂ in the gas were on average 0.33 eV too low (21%), and its energies to free an H atom 0.48 eV too high (18%). Some of the measured barriers count from H₂ dissolved in the oxide, which could move that first error by 0.1 eV (6%) either way. Those are all in Si, SiGe, SiC or SiO₂, and no other material's, passivant's or step's energy was checked."}, {"for": ["H₂"], "about": "Plane-wave PAW DFT, with waves that fade out about a cutoff of 510 eV and end at 561, the one k-point (¼, ¼, ¼) and 0.01 eV of Gaussian smearing. A learned potential proposed each route, and r²SCAN and HSE06 each relaxed its ends and its elastic band, unless a member's note says otherwise. The other hybrids are single points on HSE06's path, and the other functionals on r²SCAN's. Each member has its own lowest route, so the partner atoms can differ, as well as what the series changes. A route has a start and an end. Each is this route's own local minimum, with the reactants or the products side by side, and their lowest form can lie well under it. A site alone was relaxed once from the clean stack's structure, with no search for lower forms. In this stack r²SCAN has rVV10 and HSE06 has D3(BJ), and the others have no dispersion. Against 10 measured activation energies of H₂'s reaction with dangling bonds and of the H's loss, with zero-point terms, HSE06 was 0.35 eV off on average (16% of their size). That missed our marks, but beat predicting no change between like cases. The others' mean misses were: HISS 0.36 eV (17%), r²SCAN 0.39 eV (18%). At the Si and Ge of a channel, its barriers counted from H₂ in the gas were on average 0.33 eV too low (21%), and its energies to free an H atom 0.48 eV too high (18%). Some of the measured barriers count from H₂ dissolved in the oxide, which could move that first error by 0.1 eV (6%) either way. Those are all in Si, SiGe, SiC or SiO₂, and no other material's, passivant's or step's energy was checked."}], "members": [{"member": "H that leaves", "note": "The step is H in the O vacancy → the vacancy + H on a nearby anion, in a cell of charge +1.", "HSE06": 2.06, "HISS": 2.28, "r²SCAN": 2.13}, {"member": "H₂", "note": "The step is the O vacancy + H₂ → 2 H on its cations.", "HSE06": 0.71, "HISS": 0.74, "r²SCAN": 0.65, "RPBE": 0.75}], "agreement": {"margin": 0.05, "all methods": {"on_each_member's_sign": {"agree": 2, "disagree": 0}, "on_each_pair's_order": {"agree": 1, "disagree": 0}}, "HISS against HSE06": {"on_each_member's_sign": {"agree": 2, "disagree": 0}, "on_each_pair's_order": {"agree": 1, "disagree": 0}, "mean_difference": 0.125, "mean_absolute_difference_as_percent_of_the_mean_size": 9.0, "mean_absolute_difference_in_changes_between_members_as_percent_of_their_mean_size": 14.1}, "r²SCAN against HSE06": {"on_each_member's_sign": {"agree": 2, "disagree": 0}, "on_each_pair's_order": {"agree": 1, "disagree": 0}, "mean_difference": 0.005, "mean_absolute_difference_as_percent_of_the_mean_size": 4.7, "mean_absolute_difference_in_changes_between_members_as_percent_of_their_mean_size": 9.6}}}, {"quantity": "the reverse barrier, in eV", "methods_and_checks": [{"for": ["H that leaves"], "about": "Plane-wave PAW DFT, with waves that fade out about a cutoff of 510 eV and end at 561, the one k-point (¼, ¼, ¼) and 0.01 eV of Gaussian smearing. A learned potential proposed each route, and r²SCAN and HSE06 each relaxed its ends and its elastic band, unless a member's note says otherwise. The other hybrids are single points on HSE06's path, and the other functionals on r²SCAN's. Each member has its own lowest route, so the partner atoms can differ, as well as what the series changes. A route has a start and an end. Each is this route's own local minimum, with the reactants or the products side by side, and their lowest form can lie well under it. In this stack r²SCAN has rVV10 and HSE06 has D3(BJ), and the others have no dispersion. Against 10 measured activation energies of H₂'s reaction with dangling bonds and of the H's loss, with zero-point terms, HSE06 was 0.35 eV off on average (16% of their size). That missed our marks, but beat predicting no change between like cases. The others' mean misses were: HISS 0.36 eV (17%), r²SCAN 0.39 eV (18%). At the Si and Ge of a channel, its barriers counted from H₂ in the gas were on average 0.33 eV too low (21%), and its energies to free an H atom 0.48 eV too high (18%). Some of the measured barriers count from H₂ dissolved in the oxide, which could move that first error by 0.1 eV (6%) either way. Those are all in Si, SiGe, SiC or SiO₂, and no other material's, passivant's or step's energy was checked."}, {"for": ["H₂"], "about": "Plane-wave PAW DFT, with waves that fade out about a cutoff of 510 eV and end at 561, the one k-point (¼, ¼, ¼) and 0.01 eV of Gaussian smearing. A learned potential proposed each route, and r²SCAN and HSE06 each relaxed its ends and its elastic band, unless a member's note says otherwise. The other hybrids are single points on HSE06's path, and the other functionals on r²SCAN's. Each member has its own lowest route, so the partner atoms can differ, as well as what the series changes. A route has a start and an end. Each is this route's own local minimum, with the reactants or the products side by side, and their lowest form can lie well under it. A site alone was relaxed once from the clean stack's structure, with no search for lower forms. In this stack r²SCAN has rVV10 and HSE06 has D3(BJ), and the others have no dispersion. Against 10 measured activation energies of H₂'s reaction with dangling bonds and of the H's loss, with zero-point terms, HSE06 was 0.35 eV off on average (16% of their size). That missed our marks, but beat predicting no change between like cases. The others' mean misses were: HISS 0.36 eV (17%), r²SCAN 0.39 eV (18%). At the Si and Ge of a channel, its barriers counted from H₂ in the gas were on average 0.33 eV too low (21%), and its energies to free an H atom 0.48 eV too high (18%). Some of the measured barriers count from H₂ dissolved in the oxide, which could move that first error by 0.1 eV (6%) either way. Those are all in Si, SiGe, SiC or SiO₂, and no other material's, passivant's or step's energy was checked."}], "members": [{"member": "H that leaves", "note": "The step is H in the O vacancy → the vacancy + H on a nearby anion, in a cell of charge +1.", "HSE06": 1.58, "HISS": 1.69, "r²SCAN": 1.46}, {"member": "H₂", "note": "The step is the O vacancy + H₂ → 2 H on its cations.", "HSE06": 1.73, "HISS": 1.93, "r²SCAN": 1.69, "RPBE": 1.56}], "agreement": {"margin": 0.05, "all methods": {"on_each_member's_sign": {"agree": 2, "disagree": 0}, "on_each_pair's_order": {"agree": 1, "disagree": 0}}, "HISS against HSE06": {"on_each_member's_sign": {"agree": 2, "disagree": 0}, "on_each_pair's_order": {"agree": 1, "disagree": 0}, "mean_difference": 0.155, "mean_absolute_difference_as_percent_of_the_mean_size": 9.4, "mean_absolute_difference_in_changes_between_members_as_percent_of_their_mean_size": 60.0}, "r²SCAN against HSE06": {"on_each_member's_sign": {"agree": 2, "disagree": 0}, "on_each_pair's_order": {"agree": 1, "disagree": 0}, "mean_difference": -0.08, "mean_absolute_difference_as_percent_of_the_mean_size": 4.8, "mean_absolute_difference_in_changes_between_members_as_percent_of_their_mean_size": 53.3}}}, {"quantity": "the reaction energy, in eV", "methods_and_checks": [{"for": ["H that leaves"], "about": "Plane-wave PAW DFT, with waves that fade out about a cutoff of 510 eV and end at 561, the one k-point (¼, ¼, ¼) and 0.01 eV of Gaussian smearing. A learned potential proposed each route, and r²SCAN and HSE06 each relaxed its ends and its elastic band, unless a member's note says otherwise. The other hybrids are single points on HSE06's path, and the other functionals on r²SCAN's. Each member has its own lowest route, so the partner atoms can differ, as well as what the series changes. A route has a start and an end. Each is this route's own local minimum, with the reactants or the products side by side, and their lowest form can lie well under it. In this stack r²SCAN has rVV10 and HSE06 has D3(BJ), and the others have no dispersion. Against 10 measured activation energies of H₂'s reaction with dangling bonds and of the H's loss, with zero-point terms, HSE06 was 0.35 eV off on average (16% of their size). That missed our marks, but beat predicting no change between like cases. The others' mean misses were: HISS 0.36 eV (17%), r²SCAN 0.39 eV (18%). At the Si and Ge of a channel, its barriers counted from H₂ in the gas were on average 0.33 eV too low (21%), and its energies to free an H atom 0.48 eV too high (18%). Some of the measured barriers count from H₂ dissolved in the oxide, which could move that first error by 0.1 eV (6%) either way. Those are all in Si, SiGe, SiC or SiO₂, and no other material's, passivant's or step's energy was checked."}, {"for": ["H₂"], "about": "Plane-wave PAW DFT, with waves that fade out about a cutoff of 510 eV and end at 561, the one k-point (¼, ¼, ¼) and 0.01 eV of Gaussian smearing. A learned potential proposed each route, and r²SCAN and HSE06 each relaxed its ends and its elastic band, unless a member's note says otherwise. The other hybrids are single points on HSE06's path, and the other functionals on r²SCAN's. Each member has its own lowest route, so the partner atoms can differ, as well as what the series changes. A route has a start and an end. Each is this route's own local minimum, with the reactants or the products side by side, and their lowest form can lie well under it. A site alone was relaxed once from the clean stack's structure, with no search for lower forms. In this stack r²SCAN has rVV10 and HSE06 has D3(BJ), and the others have no dispersion. Against 10 measured activation energies of H₂'s reaction with dangling bonds and of the H's loss, with zero-point terms, HSE06 was 0.35 eV off on average (16% of their size). That missed our marks, but beat predicting no change between like cases. The others' mean misses were: HISS 0.36 eV (17%), r²SCAN 0.39 eV (18%). At the Si and Ge of a channel, its barriers counted from H₂ in the gas were on average 0.33 eV too low (21%), and its energies to free an H atom 0.48 eV too high (18%). Some of the measured barriers count from H₂ dissolved in the oxide, which could move that first error by 0.1 eV (6%) either way. Those are all in Si, SiGe, SiC or SiO₂, and no other material's, passivant's or step's energy was checked."}], "members": [{"member": "H that leaves", "note": "The step is H in the O vacancy → the vacancy + H on a nearby anion, in a cell of charge +1.", "HSE06": 0.48, "HISS": 0.59, "r²SCAN": 0.67}, {"member": "H₂", "note": "The step is the O vacancy + H₂ → 2 H on its cations.", "HSE06": -1.02, "HISS": -1.19, "r²SCAN": -1.04, "RPBE": -0.81}], "agreement": {"margin": 0.05, "all methods": {"on_each_member's_sign": {"agree": 2, "disagree": 0}, "on_each_pair's_order": {"agree": 1, "disagree": 0}}, "HISS against HSE06": {"on_each_member's_sign": {"agree": 2, "disagree": 0}, "on_each_pair's_order": {"agree": 1, "disagree": 0}, "mean_difference": -0.03, "mean_absolute_difference_as_percent_of_the_mean_size": 18.7, "mean_absolute_difference_in_changes_between_members_as_percent_of_their_mean_size": 18.7}, "r²SCAN against HSE06": {"on_each_member's_sign": {"agree": 2, "disagree": 0}, "on_each_pair's_order": {"agree": 1, "disagree": 0}, "mean_difference": 0.085, "mean_absolute_difference_as_percent_of_the_mean_size": 14.0, "mean_absolute_difference_in_changes_between_members_as_percent_of_their_mean_size": 14.0}}}]}